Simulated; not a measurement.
{"formula": "Ca5CuAg2", "space_group": "Pbam", "property": "relaxed structure and formation energy", "method": {"name": "r²SCAN", "program": "dft", "known_error": "On alloys and other crystals with few anions or none in our tests, it missed measured formation enthalpies by 0.05 eV per atom and volumes by 1.5% on average. Its competing phases and elements may have used any of our builds. Put on one zero, their energies agreed within 0.13 meV per atom in nine of ten, but about one magnetic run in fifty ended in another state."}, "notes": ["A learned potential took the relaxation's first steps, and DFT finished it. No distortion of lower symmetry was looked for, except any that an order of spins or orbitals brings, so the crystal may be unstable against one.", "The hull is built from a list of measured and predicted phases of these elements, in the same method. Most of those were relaxed by a learned potential and then loosely by DFT, which in a few left the potential's cell as it was.", "In our tests the cohesive energies of 22 transition metals missed by 0.4 eV per atom on average, and a compound carries its elements' errors in proportion.", "The states at the Fermi level are averaged over about 0.1 eV.", "A label such as Ca1 counts that element's sites, in the structure's order.", "The formation energy is relative to fcc Ca, fcc Cu and fcc Ag.", "Our list of phases has no other structure of this formula, so none was compared."], "values": {"formation_energy_eV_per_atom": -0.144, "energy_above_hull_meV_per_atom": 57, "cohesive_energy_eV_per_atom": 2.65, "band_gap_eV": 0.0, "states_at_fermi_level_per_eV_per_atom": 0.59, "unenhanced_sommerfeld_coefficient_mJ_per_K2_per_mol_of_atoms": 1.4, "density_g_per_cm3": 3.41, "volume_Å3_per_atom": 29.23, "magnetic_order": "none", "dimensions_of_bonding": 3, "is_polar": false, "nearest_neighbours_Å": {"Ca–Cu": 2.88, "Ca–Ag": 3.16}, "neighbours": {"Ca1": "4 Ag at 3.16 Å and 6 Ca (4 at 3.61 and 2 at 3.81 Å)", "Ca2": "1 Cu at 2.88 Å, 4 Ag (2 at 3.27 and 2 at 3.28 Å) and 5 Ca (2 at 3.77, 1 at 3.81 and 2 at 3.83 Å)", "Ca3": "2 Cu at 2.90 Å (102° apart), 3 Ag (1 at 3.24, 1 at 3.29 and 1 at 3.90 Å) and 7 Ca at 3.61 to 3.83 Å", "Cu": "6 Ca (2 at 2.88 and 4 at 2.90 Å) [octahedron, angles 78 to 102°]", "Ag": "9 Ca (8 at 3.16 to 3.29 and 1 at 3.90 Å)"}, "lowest_mixture_of_other_formulas": [{"formula": "Ca5Ag3", "space_group": "I4/mcm", "share_of_atoms": 0.5, "formation_energy_eV_per_atom": -0.257, "structure_is_from": "the Materials Project"}, {"formula": "Ca5Cu2Ag", "space_group": "I4/mcm", "share_of_atoms": 0.5, "formation_energy_eV_per_atom": -0.146, "structure_is_from": "Alexandria"}], "energy_above_that_mixture_meV_per_atom": 57}, "structure": {"cell": {"a": 8.108, "b": 12.801, "c": 4.506}, "sites": [["Ca", "2a", 0, 0, 0], ["Ca", "4g", 0.1555, 0.298, 0], ["Ca", "4h", 0.1798, 0.5858, 0.5], ["Cu", "2c", 0, 0.5, 0], ["Ag", "4h", 0.0567, 0.8311, 0.5]], "relaxed_in": "r²SCAN", "before_relaxation": {"source": "a calculated one from the Alexandria database", "space_group": "Pbam", "cell": {"a": 8.287, "b": 12.749, "c": 4.521}, "sites": [["Ca", "2a", 0, 0, 0], ["Ca", "4g", 0.1568, 0.2981, 0], ["Ca", "4h", 0.1801, 0.584, 0.5], ["Cu", "2c", 0, 0.5, 0], ["Ag", "4h", 0.055, 0.8297, 0.5]]}}, "notes_on_the_results": {"notes": ["No lower state came from starting with parallel spins."]}, "run_times": {"relaxation_and_ground_state": ["The learned potential PET-MAD, first guess at the structure, which DFT may not use (16 atoms): 17 s on 4 vCPUs (AMD EPYC).", "r²SCAN single point, 2 runs (16 atoms): 21 s (72 k-points, light settings) and 46 s (24 k-points, spin-polarised) on 4 vCPUs (Intel Xeon).", "r²SCAN single point, 3 runs (16 atoms): from 12 s to 23 s (both of those: 72 k-points, spin-polarised, light settings) on 16 vCPUs, summing to 51 s.", "r²SCAN relaxation (16 atoms, 108 k-points, 5 steps): 18 s on 16 vCPUs (AMD EPYC).", "r²SCAN single point with band energies (16 atoms, 135 k-points, bands at 117 k-points): 24 s on 16 vCPUs (AMD EPYC).", "Together these used 30 vCPU-minutes."]}}